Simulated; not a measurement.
{"material": "amorphous As₂₇Si₂₃Se₅₀", "nominal_atomic_percent": {"As": 27.0, "Se": 50.0, "Si": 23.0}, "how_its_cells_were_made": "A learned potential (a NEP) cooled 6 melts of about 99 atoms (starting temperature 1200 K) at 0.7 K/ps, under 0.3 GPa, and another, PET-MAD, annealed them. VASP, in r²SCAN+rVV10 without spin, then relaxed each glass's atoms and volume at 0 K. The melts were cooled under a load, which was chosen to bring six trial glasses near their measured densities. So fast a quench leaves more disorder than a real glass has, and the composition may really crystallise or unmix.", "cell": "Number 6 of 6. One cell's values scatter about the glass's.", "atoms_in_the_cell": {"As": 26, "Se": 49, "Si": 23}, "structure": {"method": "A learned potential's quench, last relaxed in r²SCAN+rVV10 by our DFT code.", "cubic_cell_side_angstrom": 14.377, "positions_angstrom": {"As": [[14.37, 1.17, 4.16], [3.54, 4.72, 3.86], [10.11, 13.46, 13.32], [11.78, 12.73, 0.69], [5.45, 3.07, 3.94], [10.43, 13.64, 9.75], [2.48, 2.93, 2.44], [8.7, 0.77, 2.18], [11.97, 11.68, 9.22], [8.33, 12.9, 1.28], [12.06, 8.87, 14.3], [3.63, 11.2, 5.68], [9.93, 1.31, 0.09], [12.05, 0.75, 1.32], [10.31, 12.27, 2.69], [4.9, 11.66, 11.94], [2.24, 3.91, 5.82], [10.81, 0.24, 3.44], [5.71, 0.74, 11.42], [3.74, 11.01, 14.05], [6.67, 13.27, 12.79], [4.84, 2.31, 13.17], [2.37, 1.73, 4.62], [6.54, 5.79, 9.52], [11.84, 14.36, 11.71], [0.01, 3.22, 2.69]], "Se": [[11.26, 8.39, 12.06], [14.13, 5.69, 11.55], [4.29, 13.35, 4.93], [7.37, 0.6, 6.1], [11.22, 0.89, 8.12], [3.22, 14.17, 14.18], [13.91, 13.06, 9.09], [0.15, 12.07, 12.86], [2.94, 5.42, 14.27], [8.89, 4.19, 5.44], [0.44, 9.49, 7.07], [6.02, 12.52, 2.06], [9.91, 9.84, 0.6], [8.21, 6.77, 13.93], [0.1, 2.7, 13.34], [5.46, 9.08, 9.23], [7.9, 10.06, 11.95], [11.01, 2.25, 11.57], [6.17, 1.71, 0.71], [3.63, 7.16, 11.3], [2.05, 10.44, 10.43], [11.13, 4.6, 9.02], [5.32, 12.5, 8.43], [11.22, 4.89, 13.76], [7.67, 3.69, 9.2], [5.97, 4.35, 12.39], [11.67, 7.26, 6.66], [12.73, 3.7, 5.8], [14.06, 6.01, 1.0], [4.36, 1.58, 7.6], [6.1, 6.13, 7.15], [7.02, 6.78, 3.29], [0.81, 13.96, 2.44], [10.7, 6.82, 2.75], [0.97, 8.55, 13.61], [0.83, 12.82, 6.03], [8.49, 4.03, 1.8], [8.61, 7.03, 9.93], [4.59, 8.79, 0.18], [2.16, 14.3, 10.55], [2.85, 3.55, 10.77], [11.58, 11.64, 6.81], [0.24, 6.82, 4.34], [2.7, 10.71, 3.47], [0.28, 6.02, 8.02], [14.26, 2.45, 9.43], [5.84, 10.04, 5.51], [8.51, 10.36, 8.17], [13.35, 10.88, 3.75]], "Si": [[0.93, 12.4, 10.73], [7.36, 4.53, 3.74], [5.37, 14.08, 6.78], [0.23, 4.51, 4.7], [5.47, 13.93, 0.35], [13.63, 11.13, 6.0], [13.93, 7.49, 6.43], [11.97, 2.53, 9.54], [0.92, 12.15, 3.83], [13.49, 4.76, 13.53], [12.57, 5.29, 7.43], [9.27, 8.68, 13.14], [7.22, 4.17, 7.02], [8.67, 6.31, 1.77], [5.97, 2.45, 6.19], [0.61, 3.61, 11.28], [7.66, 9.08, 9.89], [6.29, 10.54, 7.66], [1.8, 10.46, 12.73], [3.86, 13.77, 11.96], [11.84, 6.61, 0.79], [3.83, 5.08, 12.18], [3.04, 7.57, 13.48]]}}, "density": {"method": "The volume that VASP's r²SCAN+rVV10 gave after the learned potential's quench.", "known_error": "It was about 4% under the measured density in 32 chalcogenide glasses and films.", "g_per_cm3": 3.61}, "thermal_conductivity": {"method": "Calculated by the harmonic theory of Allen and Feldman, in r²SCAN+rVV10 without spin, by our plane-wave PAW DFT code. That relaxed the cell's atoms again at its volume, to 0.003 eV/Å, and found its force constants by perturbation theory, at 300 eV and Γ. They were interpolated to 4×4×4 wavevectors, with the long-ranged forces of the Born charges. A mode's diffusivity sums its couplings to the others by the heat flux, and we gave that sum's delta function a Gaussian's standard deviation of 0.51 meV, which is four spacings of the lower half of the modes. The modes have Bose–Einstein statistics, and the structure is frozen at every temperature. Anharmonicity, the long free paths of sound waves, any electrons' heat and a film's interfaces are left out.", "known_error": "It usually reads low, and it failed its check on changes. For about 35 chalcogenide glasses and films at room temperature, it gave a median of about 0.75 of the measured value, and 0.6 to 1.15 for eight in ten. Most bulk selenides read about 0.7, as did Ge₂Sb₂Te₅, the best-measured film, while one laboratory's films and two Te-rich glasses mostly read high. It followed the changes among bulk Ge–Ga–Se glasses, but among like tellurides it did worse than assuming none. Other temperatures are unchecked, and many such glasses soften or crystallise below 600 K.", "at_300_k_w_per_m_k": 0.138, "along_x_y_and_z_at_300_k_w_per_m_k": [0.116, 0.183, 0.115], "by_temperature_w_per_m_k": {"100 K": 0.114, "150 K": 0.125, "200 K": 0.132, "250 K": 0.136, "300 K": 0.138, "400 K": 0.141, "500 K": 0.143, "600 K": 0.143}}, "dielectric_response": {"method": "Perturbation theory in r²SCAN+rVV10 by our DFT code, on one shifted k-point, with the ions' part from the harmonic modes at Γ. One soft mode can dominate that part in a cell.", "known_error": "These weren't checked against measurements, and defect levels in a quenched cell's gap can inflate them. In 99 chalcogenide cells the electronic constant was a median 6% above that of a method in VASP, and the static one 9%.", "electronic_dielectric_constant": 5.64, "static_dielectric_constant": 6.97, "mean_born_charges_e": {"As": 0.38, "Se": -1.21, "Si": 2.14}}, "run_times": ["r²SCAN+rVV10 relaxation, perturbation theory with a field and Allen–Feldman sums in our DFT code (98 atoms): 886 s on 16 vCPUs (AMD EPYC)."]}